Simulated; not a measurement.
{"formula": "Li4TaNb3O12", "space_group": "R3", "property": "point defect", "of": {"defect": "Cr on Li's site", "site": ["Li", "3a", 0, 0, 0.4984]}, "method": {"name": "DD-RSH-CAM supercell at one k-point, with the atoms relaxed from where r²SCAN left them after a search in PBEsol, and corrected for its size, with r²SCAN's changes of energy in a larger supercell of 220 atoms", "program": "Our DFT code for the hybrid's energies, with VASP 6.6.1 for the search and the defect's orbitals, our DFT code for the band gap and the permittivities, and pydefect 0.10.1 for the correction", "known_error": "Only four levels of V to Ni in semiconductors were checked, which were 0.5 eV from measured ones on average and up to 1.2; those tests had no larger supercell and no relaxation in the hybrid. Those checks against measurement, and any on this hybrid's levels in the notes, took its energies from VASP, and weren't repeated with our DFT code's, which are used here."}, "notes": ["Where Cr has a partly filled d or f shell, its levels are less sure, since its starting structures and spins are r²SCAN's, and a hybrid too can misplace such a shell.", "Only the nearest neighbours are listed, so longer bonds may be left out. An element's sites are numbered in the order in which the structure lists them.", "The remaining notes are on the crystal's structure and ground state.", "In a wide-gap oxide of Ti, V, Nb, Ta, Mo or W, the gap in r²SCAN is typically 0 to 15% below the measured edge of absorption, by our tests."], "caution": "Some of these results are doubtful; see the notes after them.", "values": {"host_band_gap_eV": 6.34, "stable_charges": [4, 2, 1, 0], "further_charges_may_be_stable": true, "transition_levels": [{"charges": "+4/+2", "above_valence_band_eV": 1.45, "below_conduction_band_eV": 4.9}, {"charges": "+2/+1", "above_valence_band_eV": 5.27, "below_conduction_band_eV": 1.08}, {"charges": "+1/0", "above_valence_band_eV": null, "below_conduction_band_eV": null}]}, "structure": {"cell": {"a": 5.137, "c": 27.725}, "sites": [["Li", "3a", 0, 0, 0], ["Li", "3a", 0, 0, 0.248], ["Li", "3a", 0, 0, 0.4984], ["Li", "3a", 0, 0, 0.7486], ["Ta", "3a", 0, 0, 0.3573], ["Nb", "3a", 0, 0, 0.1076], ["Nb", "3a", 0, 0, 0.6077], ["Nb", "3a", 0, 0, 0.8577], ["O", "9b", 0.0099, 0.3783, 0.4732], ["O", "9b", 0.0105, 0.6318, 0.723], ["O", "9b", 0.0101, 0.6316, 0.2232], ["O", "9b", 0.0108, 0.3799, 0.9732]], "relaxed_in": "r²SCAN", "starting_structure": "an ordered model of a disordered alloy, made by putting other elements into a structure from the Materials Project or the Crystallography Open Database and relaxing it with the learned potential PET-OMat"}, "ground_state": {"method": "r²SCAN", "program": "our DFT code", "energy_above_hull_meV_per_atom": 1, "magnetic_order": "none"}, "notes_on_the_results": {"notes": ["Charges from +5 to +1 were calculated, in a supercell of 80 atoms whose images lie 10.3 Å apart. There, at one mean-value k-point, away from Γ, VASP relaxed 90 defect structures with PBEsol, and then, with r²SCAN, the best at each charge that the defect held. A relaxation stops, often at its first step in the second functional, once it is predicted to gain under 4 meV more in the first or 8 meV in the second, and that gain is counted. One that runs out of steps may have up to 50 meV left. The size correction (after Kumagai and Oba) uses a static permittivity of 26 to 41 by axis. Each of three sites of Li had its own search through the charges. The numbers here are for the site Li3, on which the defect costs least in PBEsol at a charge of +3. Of the four sites that Li has, only three were calculated.", "VASP then relaxed the perfect cell and five of the defect's structures in DD-RSH-CAM, on the same lattice. The perfect cell's atoms moved by up to 0.07 Å, which gained 1.38 eV, and the defect's structures were given the same moves beforehand. The valence-band top is the perfect cell's highest level, moved by r²SCAN's step from its k-point to the true top. The gap of 6.34 eV is DD-RSH-CAM's by our DFT code on r²SCAN's structure, plus the 0.24 eV by which relaxing widened it at the cell's k-point. These values leave out spin–orbit coupling, which narrows the ground state's gap by 0.05 eV. DD-RSH-CAM's share of exact exchange falls from 100% at short range to 21% at long range, which is the inverse of the crystal's electronic permittivity, and is half way between at 0.3 Å. Where a band edge is made of d levels whose shell isn't full, DD-RSH-CAM's gap can be far too wide: by 1 to 3 eV in the monoxides from MnO to NiO (Liu et al., 2020, J. Phys.: Condens. Matter 32, 015502). In our tests it is 0.7 eV too wide in TiO₂, whose shell is empty, and in LiCoO₂, whose cobalt has no moment, it is 6.5 eV where HSE06 gives 4.2. Our DFT code then relaxed each of VASP's DD-RSH-CAM supercells further, with its own PAW files, starting from VASP's spins, and sought no other spin. The hybrid's structures, energies and forces, the potentials for its size corrections and the perfect cell's moves, gain and levels are all our DFT code's. VASP's runs give only the shapes and heights of the defect's orbitals, which decide whether a state counts, and the atoms' shares of the spin.", "With r²SCAN, VASP also relaxed the states that are stable or nearly so in a larger supercell, of 220 atoms whose images lie 13.6 Å apart, and corrected them likewise. That changed their energies by +0.36 eV at +5, +0.16 eV at +4, 0.00 eV at +3, −0.02 eV at +2 and −0.04 eV at +1. DD-RSH-CAM wasn't run in that cell, and its energies at those charges are given the same changes. A still larger cell might move a level by up to as much again, either way.", "As the Fermi level rises through the gap, the defect's charge goes from +4 to +2, then +1, then 0. (+4/+2) lies 1.45 eV above the valence-band top and 4.90 eV below the conduction-band bottom. It takes more than one electron at once, but there the charge +3 lies 0.00 eV higher, so near that a negative U isn't shown. (+2/+1) lies 5.27 eV above the valence-band top and 1.08 eV below the conduction-band bottom. (+1/0) isn't settled: at a charge of 0, a further electron may well be held like the one before it, but this method can't show by how much. It isn't known whether the defect can turn negative.", "Counting from the valence-band top, the study from r²SCAN's energies, in HSE06's gap of 5.0 eV, has (+5/+4) at 1.31 eV; (+4/+3) at 1.40 eV; (+3/+2) at 1.87 eV; (+2/+1) at 4.28 eV; (+1/0) not settled. That puts (+5/+4) 3.72 eV, (+4/+3) 3.63 eV, (+3/+2) 3.16 eV and (+2/+1) 0.75 eV below HSE06's conduction-band bottom.", "At a charge of +2, with three unpaired electrons and 98% of the atoms' spin on one Cr, it has 6 O at 1.98 to 2.01 Å, where Li had 6 O at 2.09 to 2.28 Å. At a charge of +4, with one unpaired electron and 90% of the atoms' spin on one Cr and one O, it has 6 O at 1.78 to 1.99 Å, where Li had 6 O at 2.09 to 2.28 Å, and lies 0.3 Å off the site. At a charge of +1, with two unpaired electrons and 73% of the atoms' spin on one Cr, it has 6 O at 1.97 to 2.02 Å, where Li had 6 O at 2.09 to 2.28 Å.", "The following capture's numbers are only for information, and aren't settled, since one of its two states isn't counted as stable. At a charge of +4 the defect can capture an electron from the conduction-band bottom, which frees 4.89 eV. The atoms then move, and give 1.36 eV to phonons, so the emission peaks at 3.53 eV. Of that relaxation, 0.27 eV is the correction for the cell's size, mostly for the ions' polarisation beyond it. The motion and its forces are only those within the cell. By the forces that set off that motion, the phonons' mean energy is 59 meV, and so the Huang–Rhys factor is 23. That makes the band 0.67 eV wide at half its height in the cold, and 0.74 eV at 300 K. The two states' parabolas cross 2.3 eV up, which is the classical barrier to capture without light. Any error in DD-RSH-CAM's gap passes into these energies. This capture is at the level (+4/+3), 1.45 eV above the valence-band top and 4.89 eV below the conduction-band bottom. That isn't among the levels above, since the state at a charge of +3 misses being stable by 0.00 eV where it comes nearest. In that state, with two unpaired electrons and 94% of the atoms' spin on one Cr, it has 6 O at 1.83 to 1.97 Å, where Li had 6 O at 2.09 to 2.28 Å. Stiff modes rule the phonons' mean energy, so the Huang–Rhys factor is a lower bound. This isn't the light of a transition within Cr's own d or f shells, which wasn't calculated. This hybrid's light wasn't checked against measurement.", "The levels on the other sites are only for information, and are from r²SCAN's energies in the first supercell, counted from HSE06's valence-band top. On Li2 it costs 0.13 eV more in mid-gap, and has (+5/+4) at 1.53 eV; (+4/+3) at 1.54 eV; (+3/+2) at 1.90 eV; (+2/+1) at 4.51 eV; (+1/0) not settled. On Li1 it costs 0.11 eV more in mid-gap, and has (+5/+4) at 1.38 eV; (+4/+3) at 1.49 eV; (+3/+2) at 1.81 eV; (+2/+1) at 4.39 eV; (+1/0) not settled. So a lower state on another site may have been missed."]}, "run_times": {"this_property": ["Our DFT code, r²SCAN DFPT permittivity and Born charges with their ground state (20 atoms, 49 k-points, further k-points of its own for the field's response): 18 s on 16 vCPUs (AMD EPYC).", "Our DFT code, RPA@r²SCAN dielectric matrix at one q-point with its ground state (20 atoms, 4 k-points, 881 empty bands, 150 eV screening cutoff): 16 s on 16 vCPUs (AMD EPYC).", "Our DFT code, DD-RSH-CAM single point (20 atoms, 32 k-points): 39 s on 16 vCPUs (AMD EPYC).", "Our DFT code, DD-RSH-CAM's screened stand-in single point with band energies (20 atoms, 32 k-points, bands at 6 k-points): 2.0 min on 16 vCPUs (AMD EPYC).", "Our DFT code, r²SCAN single point (20 atoms, 49 k-points): 5 s on 4 vCPUs (AMD EPYC 9R45).", "Our DFT code, HSE06 single point with band energies (20 atoms, 32 k-points, bands at 6 k-points): 65 s on 16 vCPUs (AMD EPYC).", "Our DFT code, r²SCAN single point with band energies (20 atoms, 108 k-points, bands at 4 k-points): 17 s on 4 vCPUs (AMD EPYC).", "Our DFT code, r²SCAN DFPT Γ-point phonons, permittivity and Born charges with their ground state (20 atoms, 49 k-points, further k-points of its own for the field's response): 37 s on 16 vCPUs (AMD EPYC).", "pydefect, finite-size charge corrections, 118 runs: 2 to 3 s each on 4 vCPUs, summing to 4.5 min.", "pydefect, finite-size charge corrections, 7 runs: 2 to 6 s each on 16 vCPUs, summing to 23 s.", "Our DFT code, DD-RSH-CAM single point of a supercell, 2 runs (80 atoms, 1 k-point): 2.2 min and 4.2 min (spin-polarised) on 16 vCPUs (Intel Xeon).", "Our DFT code, DD-RSH-CAM further relaxation of a supercell's atoms, 6 runs (80 atoms, 1 k-point): from 9.7 min (5 steps) to 87 min (spin-polarised, 10 steps) on 16 vCPUs (Intel Xeon), summing to 3.3 h.", "Its runs, timed or not, include those on the perfect crystal, and the semilocal search for the defect's structures."]}}